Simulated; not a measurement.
{"formula": "Bi(TeO3)F", "space_group": "Pca2_1", "property": "dielectric response", "method": {"name": "r²SCAN perturbation theory, at 0 K", "program": "dft", "known_error": "In our tests of r²SCAN on salts of Pb or Bi, without spin–orbit coupling, the static permittivity was typically 17% from the measured one and up to 68% (12 crystals), and no electronic permittivity under 10 was compared with a measurement."}, "notes": ["r²SCAN can greatly overstate the polar distortion of a salt of Pb or Bi, and the frequencies and the static permittivity may then be well off.", "The indices and the reflectance, at normal incidence, hold well below the gap and above the vibrations, and the polarisability is by Clausius and Mossotti's relation. A single permittivity is a mean over directions, and the single index and the reflectance follow from the mean electronic permittivity. The principal indices are listed lowest first, and the birefringence is their spread.", "Tensors have x along a and y in the plane of a and b, and a Born tensor is that of the atom at its site's listed position, with a row for each direction of the field. An element's sites are numbered in the structure's order.", "The listed frequencies are harmonic, at Γ and transverse, with each degenerate set given once. Stability away from Γ wasn't calculated.", "The static permittivity is for a cell that keeps its shape, so it leaves out any part from a piezoelectric strain.", "The remaining notes are on the crystal's structure and ground state.", "With spin–orbit coupling a gap in r²SCAN is usually too narrow, so it needn't be nearer the real one than the gap without."], "values": {"static_permittivity": 34.0, "electronic_permittivity": 4.6, "ionic_permittivity": 29.4, "refractive_index": 2.15, "principal_refractive_indices": [2.09, 2.166, 2.18], "birefringence": 0.089, "reflectance_below_the_gap": 0.133, "electronic_polarisability_Å3_per_formula_unit": 11.9, "static_permittivity_tensor": [[26.6, 0, 0], [0, 18.2, 0], [0, 0, 57.4]], "electronic_permittivity_tensor": [[4.75, 0, 0], [0, 4.69, 0], [0, 0, 4.37]], "born_charges_e": [{"site": "Bi", "mean": 4.96, "tensor": [[5.01, -0.5, 0.64], [-0.76, 4.92, -0.16], [-0.17, 0.11, 4.94]]}, {"site": "Te", "mean": 3.65, "tensor": [[3.9, 0.47, -0.67], [0.6, 3.72, 0.59], [-0.66, 0.4, 3.33]]}, {"site": "O1", "mean": -2.3, "tensor": [[-3.08, 0.85, -0.03], [0.67, -1.47, 0.18], [-0.55, 0.45, -2.34]]}, {"site": "O2", "mean": -2.2, "tensor": [[-1.45, -0.22, -0.09], [-0.66, -3.48, -1.25], [-0.21, -0.78, -1.66]]}, {"site": "O3", "mean": -2.39, "tensor": [[-2.64, 0.65, -0.98], [0.06, -2.75, 0.63], [-0.45, 0.48, -1.79]]}, {"site": "F", "mean": -1.72, "tensor": [[-1.73, -0.03, -0.57], [-0.17, -0.95, 0.22], [-0.4, 0.13, -2.48]]}], "infrared_active_frequencies_cm-1": [35, 36, 56, 70, 72, 73, 88, 90, 97, 109, 114, 114, 122, 123, 123, 132, 141, 149, 151, 166, 185, 185, 192, 199, 218, 228, 238, 245, 248, 257, 262, 272, 293, 312, 317, 370, 376, 388, 393, 397, 414, 427, 600, 606, 612, 636, 643, 677, 732, 733, 741], "permittivity_that_each_adds": [7.93, 0.23, 1.44, 0.84, 0.02, 2.31, 2.88, 0.0, 0.04, 1.83, 0.0, 0.0, 1.15, 0.61, 0.15, 0.77, 0.0, 2.75, 0.04, 2.09, 0.0, 0.01, 0.25, 0.12, 1.54, 0.56, 0.02, 0.01, 0.02, 0.0, 0.03, 0.06, 0.07, 0.0, 0.01, 0.0, 0.01, 0.08, 0.24, 0.03, 0.12, 0.16, 0.27, 0.25, 0.06, 0.11, 0.08, 0.21, 0.02, 0.02, 0.0], "other_optical_frequencies_cm-1": [48, 63, 99, 110, 122, 135, 152, 168, 205, 224, 276, 281, 339, 402, 433, 602, 628, 728], "highest_polar_longitudinal_frequency_cm-1": 767}, "structure": {"cell": {"a": 6.718, "b": 7.147, "c": 7.597}, "sites": [["Bi", "4a", 0.1512, 0.1601, 0], ["Te", "4a", 0.1893, 0.6453, 0.1773], ["O", "4a", 0.0582, 0.2309, 0.7041], ["O", "4a", 0.0871, 0.4667, 0.0174], ["O", "4a", 0.2042, 0.8239, 0.5195], ["F", "4a", 0.0748, 0.1579, 0.3124]], "relaxed_in": "r²SCAN", "starting_structure": "a guess, made by putting other elements into another crystal's structure, and relaxing or resizing it with learned potentials"}, "ground_state": {"method": "r²SCAN", "program": "dft", "energy_above_hull_meV_per_atom": 0, "magnetic_order": "none"}, "notes_on_the_results": {"notes": ["Of the 29.4 that the ions add to the mean permittivity, 7.93 comes from the vibration at 35 cm⁻¹ (kinetic energy 69% Bi, 16% F and 10% Te), 2.88 from that at 88 cm⁻¹ (43% F, 33% Bi, 13% O and 11% Te) and 2.75 from that at 149 cm⁻¹ (38% Bi, 29% F, 18% O and 15% Te). The polar vibrations' mean frequency, weighted by what each adds and taken over inverse squares, is 58 cm⁻¹.", "The lowest optical vibration's kinetic energy is 69% Bi, 16% F and 10% Te, and the highest one's 93% O.", "The remaining notes are on the crystal's structure and ground state.", "Without spin–orbit coupling, a wide gap in r²SCAN of an oxide of Bi is typically within about 10% of the measured edge of absorption."]}, "run_times": {"this_property": ["r²SCAN DFPT Γ-point phonons, permittivity and Born charges with their ground state (24 atoms, 36 k-points, further k-points of its own for the field's response): 2.2 min on 16 vCPUs (Intel Xeon).", "r²SCAN DFPT Γ-point phonons with their ground state (24 atoms, 96 k-points): 4.8 min on 16 vCPUs (Intel Xeon).", "Together these used 1.8 vCPU-hours."]}}